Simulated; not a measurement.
{"formula": "MgZr2Zn3", "space_group": "P4/mmm", "property": "electric field gradients and quadrupole couplings", "method": {"name": "r²SCAN", "program": "dft", "known_error": "In our tests on 74 crystals, none a known magnet or with a U, 83 quadrupole couplings lay typically 10% from the measured ones, but small ones can be far off, and in four salts with nearly degenerate d orbitals Fe's Mössbauer splittings were mostly 1.6 to 3 times too large."}, "notes": ["The gradients are for atoms at rest. Vzz is the tensor's principal value of largest size. A coupling is the size of eQVzz/h, for the isotope's tabulated quadrupole moment Q (Stone, IAEA, INDC(NDS)-0833, 2021). A site's number counts its element's sites in the structure's order.", "The gradients are those of the magnetic state, whose order, uneven filling of the orbitals or slight distortion can give a site a gradient or an asymmetry that the structure's symmetry forbids. Where it makes a site's atoms differ, the largest is given. An NQR line leaves out the hyperfine field of that order, which would split it."], "caution": "Some of these results are doubtful; see the notes after them.", "structure": {"cell": {"a": 3.091, "c": 11.278}, "sites": [["Mg", "1a", 0, 0, 0], ["Zr", "2g", 0, 0, 0.3288], ["Zn", "1d", 0.5, 0.5, 0.5], ["Zn", "2h", 0.5, 0.5, 0.1576]], "relaxed_in": "r²SCAN", "starting_structure": "a calculated one from the Alexandria database"}, "values": {"sites": {"Mg": {"Vzz_1e21_V_per_m2": 0.09, "asymmetry": 0.0, "isotope": "25Mg", "quadrupole_coupling_size_MHz": 0.425, "highest_NQR_line_MHz": 0.127}, "Zr": {"Vzz_1e21_V_per_m2": null}, "Zn1": {"Vzz_1e21_V_per_m2": -4.23, "asymmetry": 0.0, "Vzz_axis": "along c", "isotope": "67Zn", "quadrupole_coupling_size_MHz": 12.5, "highest_NQR_line_MHz": 3.75}, "Zn2": {"Vzz_1e21_V_per_m2": -1.21, "asymmetry": 0.0, "Vzz_axis": "along c", "isotope": "67Zn", "quadrupole_coupling_size_MHz": 3.58, "highest_NQR_line_MHz": 1.07}}}, "ground_state": {"method": "r²SCAN", "program": "dft", "energy_above_hull_meV_per_atom": 60, "magnetic_order": "ferromagnetic", "kind_of_order_is_decided_in_this_method": false}, "notes_on_the_results": {"notes": ["In 10²¹ V/m², Vzz comes out as +1.46 (asymmetry 0.00) at Zr. That isn't given as a value, since it changes much with the k-points.", "At Zn1, a coarser mesh of k-points changes the gradient by 10%.", "At Zn2, a coarser mesh of k-points changes the gradient by 5%.", "At Mg, a coarser mesh of k-points may change the gradient by up to a quarter, or by 0.04 × 10²¹ V/m² where it is small.", "The remaining notes are on the crystal's structure and ground state.", "The magnetic order is undecided, since the lowest states are too close to rank with confidence. DFT often gives a metal weak moments that the real one lacks, so this one's may not be real."]}, "run_times": {"this_property": ["r²SCAN single point with electric field gradients, 2 runs (6 atoms, spin-polarised): 40 s (1,734 k-points) and 64 s (3,380 k-points) on 16 vCPUs (AMD EPYC)."]}}